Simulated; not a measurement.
{"title": "Selective deposition: binding and first reactions of BuNH₂ [butylamine] on bare Cu(111)", "notation": "A star marks what is bound to the surface.", "series": [{"series": "Selective deposition: BuNH₂ [butylamine] on each surface", "what_changes": "the surface"}, {"series": "Selective deposition: each inhibitor on bare Cu(111)", "what_changes": "the inhibitor"}], "method": {"slab": "The slab was cut from the bulk crystal, with 4 atomic layers. The lowest 2 are held at the bulk's places. For this record DFT relaxed all but the 32 held atoms of the slab's 64 (Cu₆₄), in a periodic cell of 10.07 by 10.07 Å at 120° (0.88 nm²) that is 27.5 Å high.", "dft": "Plane-wave PAW DFT, with a cutoff of 510 eV (around which the plane waves fade out), a 4×4 mesh of k-points shifted from Γ by 0.5 and 0.5 of a step, Gaussian smearing of 0.2 eV and a dipole correction. Each gas is one molecule in a box, at the same cutoff. Structures were converged on r²SCAN+rVV10's own forces, to 0.03 eV/Å unless a doubt says otherwise, by our optimiser, in which a learned potential only chooses the next point. Each energy is then a single point with a search for lower electronic states, magnetic ones included. The values in optB88-vdW, rev-vdW-DF2 and RPBE are such single points on r²SCAN+rVV10's structures, and not those methods' own minima or saddles. RPBE has no dispersion term, so can put a state that dispersion binds, as it does a large adsorbed molecule, far too high.", "search_for_poses": "Poses of the whole molecule were proposed by the learned potential PET-MAD-S 1.6.0 and another learned potential, from 240 starts and by brief heating. DFT relaxed 6 of the lowest. The bound state is the lowest that stayed whole, of those and of the reactions' own starts, and a lower one may exist.", "search_for_reactions": "The sorts of reaction were chosen by rule, from the molecule's groups and the face's sites. Each was searched with the potential PET-MAD (PET-MAD-S 1.6, learned from r²SCAN without spin), with D3(BJ) added, from many docked starts at a few sites of each kind and from the lowest poses, by climbing from half-made bonds and by driving them. DFT followed the likeliest paths of the likeliest sorts, going by their tops and by how firmly their products are held. A product is its own path's, and a lower one may lie at another site. A saddle has a negative curvature in DFT, and was followed down on both sides. No barrier was searched for between the gas, the bound state and a path's own start. A lower path, or another reaction altogether, may exist.", "warnings": "The optimiser's points go through the program's interface for dynamics, which can warn of a trajectory's energy whenever the search jumps to an unrelated structure. A real change of electronic state at a given structure shows against its single point, and is then listed as a doubt.", "states": "All of these are r²SCAN+rVV10's, unless a key names another method. An atom's number is its place in the cell, and a bonded neighbour is any atom within about 1.3 times the sum of the covalent radii, which at a saddle can be a mere contact. Energies count from the surface before the step, with any arriving gas far away. An imaginary wavenumber is from DFT's curvature along a direction that the optimiser's model gave, so its size is a lower limit. Where a molecule has no bound empty level, its LUMO is a state of its box. A d band's centre is taken from 10 eV below the Fermi level to 5 eV above. The dipole is the whole cell's, and is positive where its positive end is on top. Lists of vibrations hold the other atoms still, and so can give a smaller imaginary one. Positions are those of the molecule and the atoms that hold it, with the vacuum along +z."}, "known_errors": ["This method's transition states missed our check against measurements: r²SCAN+rVV10 put 18 of 19, mostly of small molecules on silicon and metals, lower against the gas than experiments do, and was off by 0.38 eV on average (76% of their mean size, or 3.7 decades in a rate at 250 °C), and rev-vdW-DF2 by 0.30 eV (59%). A second check judged r²SCAN+rVV10's mean errors by pass marks that we fixed beforehand. Its measurements are mostly of small molecules, and its desorptions mostly of weakly bound ones, near 200 K. The 55 free-energy barriers to desorption from metals were 22% off, mostly too high, which passes, but is no better than guessing one value for all (rev-vdW-DF2 was 30% off, mostly too low, and misses). Without Au and Ag r²SCAN+rVV10's error is 32%, which would miss. The 31 on bare oxides and graphite were 18% off, which passes (rev-vdW-DF2 was 29% off, and misses). The 20 prefactors of desorption were 1.5 decades off, mostly too high, which only just passes, but is no better than guessing one value for all. The 16 free-energy barriers to a first reaction on metals were 26% off, mostly too low, which misses (rev-vdW-DF2 was 26% off, mostly too low, and misses). The 14 free-energy barriers to a layer's decomposition on metals were 51% off, mostly too high, which misses, and is no better than guessing one value for all (rev-vdW-DF2 was 50% off, and misses). The worst was four times too high, in a perfect layer that left its fragments no free site, and 3 more layers gave no value. The 10 chances that a precursor reacts at a collision were 4.2 decades off, too high in 8, which misses, and is no better than guessing one value for all (rev-vdW-DF2 was 4.0 decades off, too high in 8, and misses). About half of those references are our estimates from the dose that saturates a face, whereas the calculation is for its best site. The 12 chances that H₂ or CH₄ reacts at a collision with a metal were 1.6 decades off, too high in 12, which passes (rev-vdW-DF2 was 1.0 decades off, too high in 10, and passes). The 43 full layers' densities were 27% off, which misses. On metals the outcome was right for 42 of 43 molecules that react on heating, and 18 of 27 that leave whole, which misses. Another 5 of its slowest cases hadn't ended. No rate was checked for a precursor of Mo, Ru or Hf, on a native oxide, or for any precursor on a layer.", "In r²SCAN+rVV10, 39 bound states moved by 0.02 eV on average (1% of the binding), and by 0.2 eV at most. The tops of 34 fastest reactions moved by 0.11 eV (11% of the barrier): four were lower by 0.1 to 0.5 eV, and three were higher, the worst by 0.8 and 1.2 eV. Once a slower reaction's top fell by 0.5 eV, which made it the fastest. Both searches share their potentials and their rules for sites, so they can miss the same path.", "Outside the rates, energies are electronic ones, extrapolated to no smearing, with no zero-point, thermal or entropy terms and no spin–orbit coupling. They hold for this slab and coverage, and the slab's size wasn't varied for this case.", "The face is one ideal slab, without steps, defects or impurities other than any that its description names, and it carries one such molecule in each cell.", "These are calculated steps on ideal slabs, and no forecast of whether or where a film grows, even where the methods agree. A rule that we built on such steps called 22 of 50 published cases of selective deposition rightly (44%), where always saying “no selectivity” gets 25."], "binding": {"value": {"quantity": "adsorption energy, which is negative where it binds. With its sign turned it's the barrier to desorption, if none lies in the way of adsorption", "eV": {"r²SCAN+rVV10": -1.23, "optB88-vdW": -1.09, "rev-vdW-DF2": -1.0, "RPBE": 0.07}, "agreement": "The slab's 3 methods with dispersion agree on the sign, and span 0.23 eV, or 19% of r²SCAN+rVV10's value. RPBE, without dispersion, has the opposite sign to r²SCAN+rVV10."}, "relaxed_poses_above_the_lowest_in_r²SCAN+rVV10_eV": "0.00, 0.00, 0.00, 0.13, 0.16, 0.49. These are the relaxations' own energies, before any search for a lower magnetic state.", "held_by": "1 bond between its N and the face's Cu", "shortest_distances_Å": {"its N to the face's Cu": 2.1}, "states": {"the surface alone": {"bonded_neighbours_Å": {"Cu59": "9 Cu at 2.50 to 2.52", "Cu60": "9 Cu at 2.50 to 2.52"}, "bader_charges_e": {"Cu59": -0.03, "Cu60": -0.03}, "work_function_eV": 4.93, "d_band_centres_from_the_fermi_level_eV": {"Cu59": -2.64, "Cu60": -2.64}, "dipole_e_Å": 0.0}, "the free molecule": {"bonded_neighbours_Å": {"N69": "H79 1.01, H80 1.01, C68 1.46", "H76": "C67 1.10"}, "bader_charges_e": {"N69": -1.04, "H76": -0.04}, "homo_lumo_gap_eV": {"r²SCAN+rVV10": 5.47}}, "the bound molecule": {"bonded_neighbours_Å": {"Cu59": "9 Cu at 2.47 to 2.55", "Cu60": "N69 2.10, 9 Cu at 2.55 to 2.61", "N69": "H80 1.02, H79 1.02, C68 1.48, Cu60 2.10", "H76": "C67 1.11"}, "bader_charges_e": {"Cu59": -0.01, "Cu60": 0.17, "N69": -1.06, "H76": -0.02, "sum over the atoms from the gas": 0.06}, "work_function_eV": 3.69, "dipole_e_Å": 0.61}}, "vibrations": {"method": "r²SCAN+rVV10, harmonic, with imaginary wavenumbers written as negative", "moving_atoms": "C4H11N", "zero_point_energy_less_the_reactants_eV": 0.03, "wavenumbers_per_cm": [3499, 3423, 3088, 3060, 3026, 3014, 2997, 2985, 2970, 2966, 2854, 1618, 1493, 1487, 1483, 1471, 1447, 1406, 1396, 1374, 1319, 1311, 1302, 1248, 1211, 1172, 1101, 1061, 1053, 1016, 964, 933, 904, 791, 716, 534, 408, 394, 302, 248, 190, 177, 148, 97, 66, 64, 43, 10]}, "positions_Å": "Cu59 2.52 10.16 12.11; Cu60 1.25 12.36 12.31; C65 4.05 8.69 15.88; C66 3.94 10.20 15.75; C67 2.55 10.63 15.29; C68 2.41 12.13 15.17; N69 1.20 12.50 14.40; H70 5.07 8.39 16.15; H71 3.36 8.30 16.63; H72 3.81 8.20 14.93; H73 4.19 10.68 16.70; H74 4.67 10.56 15.02; H75 1.78 10.23 15.97; H76 2.35 10.17 14.31; H77 2.39 12.59 16.17; H78 3.28 12.55 14.64; H79 0.40 11.98 14.74; H80 0.98 13.49 14.55"}, "reactions": [{"sort": "scission of one of its C–H bonds", "equation": "BuNH₂ → C₄H₁₀N* + H*, by C–H scission", "reacting_bonds": {"where_the_path's_search_began": "at a C bonded to one C, two H and one N, over one Cu atom", "bonds_to_break": ["C68–H77"], "pairs_that_the_search_drew_together": ["H77–Cu50", "C68–Cu50"]}, "outcome": "One saddle was found on the path. DFT relaxed another start to a lower form of the product than the path's end, and that gives the reaction energy. No way to it was joined.", "values": [{"quantity": "barrier, from the bound molecule to the highest saddle", "eV": {"r²SCAN+rVV10": 1.31, "optB88-vdW": 1.29, "rev-vdW-DF2": 1.23, "RPBE": 1.24}, "agreement": "The slab's 3 methods with dispersion span 0.08 eV, or 6% of r²SCAN+rVV10's value."}, {"quantity": "energy of the highest saddle, from the reactants apart", "eV": {"r²SCAN+rVV10": 0.08, "optB88-vdW": 0.19, "rev-vdW-DF2": 0.23, "RPBE": 1.31}, "agreement": "The slab's 3 methods with dispersion agree on the sign, and span 0.15 eV, about a value near zero. RPBE, without dispersion, has the same sign as r²SCAN+rVV10."}, {"quantity": "reaction energy with all the products on the surface, from the reactants apart", "eV": {"r²SCAN+rVV10": -0.38, "optB88-vdW": 0.02, "rev-vdW-DF2": 0.02, "RPBE": 1.34}, "agreement": "The slab's 3 methods with dispersion lie on both sides of zero, and span 0.40 eV, or 105% of r²SCAN+rVV10's value. RPBE, without dispersion, has the opposite sign to r²SCAN+rVV10."}], "states": [{"state": "the path's start", "is": "a minimum", "energy_eV": -0.75, "lengths_Å": {"C68–H77": 1.13, "H77–Cu50": 2.09, "C68–Cu50": 3.16}, "bonded_neighbours_Å": {"Cu50": "9 Cu at 2.50 to 2.54", "C68": "H78 1.09, H77 1.13, N69 1.45, C67 1.52", "H77": "C68 1.13"}, "bader_charges_e": {"Cu50": 0.01, "C68": 0.41, "H77": -0.07, "sum over the atoms from the gas": -0.01}, "work_function_eV": 4.61, "dipole_e_Å": 0.16}, {"state": "the saddle", "is": "a saddle", "energy_eV": 0.08, "lengths_Å": {"C68–H77": 2.03, "H77–Cu50": 1.79, "C68–Cu50": 3.11}, "imaginary_wavenumber_per_cm": 100, "bonded_neighbours_Å": {"Cu50": "H77 1.79, 9 Cu at 2.50 to 2.54", "C68": "H78 1.08, N69 1.32, C67 1.48", "H77": "Cu62 1.79, Cu61 1.79, Cu50 1.79"}, "bader_charges_e": {"Cu50": 0.06, "C68": 0.6, "H77": -0.3, "sum over the atoms from the gas": 0.15}, "work_function_eV": 3.41, "dipole_e_Å": 0.74, "other_bonds_since_the_reactants": "Cu61–H77 and Cu62–H77 formed"}, {"state": "the path's end", "is": "a minimum", "energy_eV": 0.07, "lengths_Å": {"C68–H77": 2.37, "H77–Cu50": 1.75, "C68–Cu50": 3.18}, "bonded_neighbours_Å": {"Cu50": "H77 1.75, 9 Cu at 2.50 to 2.54", "C68": "H78 1.08, N69 1.31, C67 1.48", "H77": "Cu62 1.74, Cu61 1.75, Cu50 1.75"}, "bader_charges_e": {"Cu50": 0.07, "C68": 0.63, "H77": -0.32, "sum over the atoms from the gas": 0.19}, "work_function_eV": 3.23, "dipole_e_Å": 0.83, "other_bonds_since_the_reactants": "Cu61–H77 and Cu62–H77 formed"}, {"state": "the products together on the surface", "bonded_neighbours_Å": {"Cu50": "9 Cu at 2.48 to 2.53", "C68": "H78 1.11, N69 1.48, C67 1.53, Cu60 2.07", "H77": "Cu51 1.73, Cu63 1.73, Cu62 1.74"}, "bader_charges_e": {"Cu50": -0.03, "C68": 0.09, "H77": -0.31}, "work_function_eV": 3.78, "dipole_e_Å": 0.57}], "vibrations_at_its_top": {"method": "r²SCAN+rVV10, harmonic, with imaginary wavenumbers written as negative", "moving_atoms": "C4H11N", "zero_point_energy_less_the_reactants_eV": -0.19, "wavenumbers_per_cm": [3534, 3417, 3172, 3093, 3065, 3024, 2996, 2970, 2953, 2916, 1648, 1505, 1488, 1483, 1467, 1424, 1399, 1377, 1345, 1317, 1288, 1245, 1197, 1113, 1096, 1060, 1009, 987, 901, 845, 824, 769, 728, 710, 638, 455, 414, 384, 248, 205, 179, 152, 103, 72, 54, 31, -7, -107]}, "positions_Å": {"the saddle": "Cu50 -1.27 8.00 12.14; Cu61 -2.53 5.83 12.17; Cu62 -3.78 8.00 12.19; C65 -1.95 3.90 15.83; C66 -2.55 5.27 15.55; C67 -1.49 6.36 15.49; C68 -2.02 7.70 15.14; N69 -1.20 8.74 15.09; H70 -1.23 3.63 15.04; H71 -1.42 3.88 16.79; H72 -2.72 3.13 15.85; H73 -3.08 5.24 14.59; H74 -3.30 5.52 16.31; H75 -0.70 6.08 14.78; H76 -0.99 6.44 16.47; H77 -2.51 7.28 13.22; H78 -3.07 7.92 15.21; H79 -0.22 8.59 14.90; H80 -1.55 9.63 14.76", "the products together on the surface": "Cu50 -1.25 7.99 12.12; Cu51 -2.54 10.16 12.16; Cu56 -1.34 12.40 12.23; Cu60 1.26 12.31 12.26; Cu62 -3.78 8.00 12.20; Cu63 -5.03 10.18 12.18; C65 3.80 11.48 16.13; C66 2.65 11.00 15.25; C67 1.51 12.00 15.15; C68 0.50 11.65 14.07; N69 -0.79 12.38 14.20; H70 4.23 12.40 15.73; H71 3.46 11.68 17.15; H72 4.59 10.73 16.18; H73 3.05 10.82 14.24; H74 2.26 10.04 15.60; H75 1.91 13.01 14.98; H76 0.99 12.04 16.12; H77 -3.78 9.46 13.14; H78 0.23 10.58 14.20; H79 -1.42 11.96 14.87; H80 -0.62 13.34 14.49"}}, {"sort": "scission of its N–H bond", "equation": "BuNH₂ → C₄H₁₀N* + H*, by N–H scission", "reacting_bonds": {"where_the_path's_search_began": "with the molecule's H brought to a Cu atom bonded to nine Cu, and its N to a Cu atom bonded to nine Cu", "bonds_to_break": ["N69–H79"], "pairs_that_the_search_drew_together": ["H79–Cu60", "N69–Cu59"]}, "outcome": "One saddle was found on the path. The product has a lower form, which a learned potential found and DFT relaxed, and the way to it wasn't calculated. The reaction energy is that form's.", "values": [{"quantity": "barrier, from the bound molecule to the highest saddle", "eV": {"r²SCAN+rVV10": 1.63, "optB88-vdW": 1.69, "rev-vdW-DF2": 1.62, "RPBE": 1.66}, "agreement": "The slab's 3 methods with dispersion span 0.07 eV, or 4% of r²SCAN+rVV10's value."}, {"quantity": "energy of the highest saddle, from the reactants apart", "eV": {"r²SCAN+rVV10": 0.4, "optB88-vdW": 0.6, "rev-vdW-DF2": 0.63, "RPBE": 1.74}, "agreement": "The slab's 3 methods with dispersion agree on the sign, and span 0.23 eV, or 58% of r²SCAN+rVV10's value. RPBE, without dispersion, has the same sign as r²SCAN+rVV10."}, {"quantity": "reaction energy with all the products on the surface, from the reactants apart", "eV": {"r²SCAN+rVV10": -0.77, "optB88-vdW": -0.41, "rev-vdW-DF2": -0.36, "RPBE": 0.85}, "agreement": "The slab's 3 methods with dispersion agree on the sign, and span 0.41 eV, or 53% of r²SCAN+rVV10's value. RPBE, without dispersion, has the opposite sign to r²SCAN+rVV10."}], "states": [{"state": "the saddle", "is": "a saddle", "energy_eV": 0.4, "lengths_Å": {"N69–H79": 1.61, "H79–Cu60": 1.91, "N69–Cu59": 2.0}, "imaginary_wavenumber_per_cm": 1243, "bonded_neighbours_Å": {"Cu59": "N69 2.00, 9 Cu at 2.51 to 2.63", "Cu60": "9 Cu at 2.44 to 2.63", "N69": "H80 1.02, C68 1.47, Cu59 2.00", "H79": "Cu55 1.69"}, "bader_charges_e": {"Cu59": 0.19, "Cu60": 0.04, "N69": -1.05, "H79": -0.04, "sum over the atoms from the gas": -0.35}, "work_function_eV": 4.09, "dipole_e_Å": 0.42, "other_bonds_since_the_reactants": "Cu55–H79 formed"}, {"state": "the settled product", "bonded_neighbours_Å": {"Cu59": "N69 1.98, 9 Cu at 2.51 to 2.61", "Cu60": "H79 1.72, 9 Cu at 2.46 to 2.59", "N69": "H80 1.02, C68 1.47, Cu59 1.98, Cu55 1.98", "H79": "Cu60 1.72, Cu57 1.74, Cu61 1.75"}, "bader_charges_e": {"Cu59": 0.2, "Cu60": 0.11, "N69": -1.13, "H79": -0.31}, "work_function_eV": 4.13, "dipole_e_Å": 0.4}]}], "rates": {"about": "Rates are by transition-state theory, from each named method's energies on r²SCAN+rVV10's structures, with a value for each temperature. The spread is the range of the methods' logarithms. rev-vdW-DF2 and optB88-vdW are close kin, so their agreement shows little. Gases are ideal, with their translation, rigid rotation, symmetry number and spin. Calculated vibrations are r²SCAN+rVV10's harmonic ones, of the whole molecule and of the surface's light atoms that it engages. A small imaginary one counts as real, and any under 50 cm⁻¹ is raised to that. Every site is taken to cover 0.2 nm², to match the calculated one, to ignore its neighbours and to trap each molecule that strikes it while it's empty. Desorption follows from that by detailed balance. “At once” marks a constant over kT/h, about 10¹³ s⁻¹, where this theory fails and no spread is given. A reaction's rate is how fast an unreacted site is converted for good, if that were its only reaction. A product can fall back until its by-product leaves, or until a further step uses it up, which is assumed to take a second. Only the time that a site spends unreacted is counted, so a rate can exceed that step's. An H atom that splits off an arriving molecule on a metal is assumed not to return. The rate includes the wait for a molecule, so it can't exceed the collisions, and methods that all reach that limit may still differ on the barrier. Tunnelling, other conformers and a weakly bound molecule's free gliding are left out, so the spread isn't the whole error. These are single steps on an ideal face, and not rates of growth.", "celsius": [150, 250, 350, 450], "gas_pressure_Pa": 10, "log10_collisions_with_a_site_per_second": [4.5, 4.4, 4.4, 4.4], "the_whole_molecule": {"vibrations": "calculated", "entropy_of_adsorption_J_per_mol_K_at_250_C_and_1_bar": -177, "desorption": {"log10_prefactor_per_second_at_250_C": 17.4, "arrhenius_activation_energy_eV_at_250_C": {"r²SCAN+rVV10": 1.14, "rev-vdW-DF2": 0.91, "optB88-vdW": 1.0}, "log10_rate_constant_per_second": {"r²SCAN+rVV10": [3.8, 6.5, 8.2, 9.5], "rev-vdW-DF2": [6.6, 8.7, 10.1, 11.1], "optB88-vdW": [5.5, 7.8, 9.3, 10.4], "spread": [2.8, 2.2, 1.9, 1.6]}}, "log10_share_of_sites_taken_if_it_did_not_react": {"r²SCAN+rVV10": [-0.1, -2.0, -3.8, -5.1], "rev-vdW-DF2": [-2.2, -4.3, -5.7, -6.7], "optB88-vdW": [-1.1, -3.4, -4.9, -6.1], "spread": [2.1, 2.3, 1.9, 1.6]}}, "reactions": [{"equation": "BuNH₂ → C₄H₁₀N* + H*, by C–H scission", "note": "By r²SCAN+rVV10 at 150 °C its H could return within a second, so its rate holds only if that H is carried off.", "vibrations": "calculated", "over_its_transition_state_from_the_bound_molecule": {"log10_prefactor_per_second_at_250_C": 13.5, "arrhenius_activation_energy_eV_at_250_C": {"r²SCAN+rVV10": 1.14, "rev-vdW-DF2": 1.06, "optB88-vdW": 1.12}, "log10_rate_constant_per_second": {"r²SCAN+rVV10": [-0.1, 2.5, 4.3, 5.6], "rev-vdW-DF2": [0.8, 3.2, 4.9, 6.1], "optB88-vdW": [0.1, 2.7, 4.4, 5.7], "spread": [0.9, 0.7, 0.6, 0.5]}}, "log10_reverse_rate_constant_per_second": {"r²SCAN+rVV10": [8.3, 9.4, 10.1, 10.6], "rev-vdW-DF2": [11.2, 11.7, 12.0, 12.3], "optB88-vdW": [11.7, 12.1, 12.4, 12.6], "spread": [3.4, 2.7, 2.3, 2.0]}, "log10_chance_that_a_colliding_molecule_reacts_before_it_leaves": {"r²SCAN+rVV10": [-3.9, -4.0, -4.0, -3.9], "rev-vdW-DF2": [-5.8, -5.5, -5.3, -5.0], "optB88-vdW": [-5.4, -5.2, -5.0, -4.8], "spread": [1.9, 1.5, 1.3, 1.1]}, "log10_rate_per_site_per_second_if_it_were_the_only_reaction": {"r²SCAN+rVV10": [-0.2, 0.4, 0.4, 0.5], "rev-vdW-DF2": [-1.4, -1.1, -0.9, -0.7], "optB88-vdW": [-0.9, -0.7, -0.6, -0.5], "spread": [1.2, 1.5, 1.3, 1.2]}}, {"equation": "BuNH₂ → C₄H₁₀N* + H*, by N–H scission", "note": "By r²SCAN+rVV10 at 250 °C its H could return within a second, so its rate holds only if that H is carried off.", "vibrations": "calculated", "over_its_transition_state_from_the_bound_molecule": {"log10_prefactor_per_second_at_250_C": 13.5, "log10_rate_constant_per_second": {"r²SCAN+rVV10": [-3.6, -0.3, 1.9, 3.5], "rev-vdW-DF2": [-3.5, -0.3, 1.9, 3.6], "optB88-vdW": [-4.4, -0.9, 1.4, 3.1], "spread": [0.9, 0.6, 0.5, 0.5]}}, "log10_rate_per_site_per_second_if_it_were_the_only_reaction": {"r²SCAN+rVV10": [-3.7, -2.4, -1.9, -1.6], "rev-vdW-DF2": [-5.7, -4.6, -3.8, -3.2], "optB88-vdW": [-5.4, -4.3, -3.6, -3.0], "spread": [2.0, 2.2, 1.9, 1.6]}}]}, "run_times": ["placing of the adsorbate's starts, by geometry alone: 4 s on 4 vCPUs (Intel Xeon).", "relaxations with a learned potential, and not DFT, 2 runs (80 atoms): 1 to 21 s each on one shared H100.", "anneals by molecular dynamics, and relaxations with a learned potential, and not DFT, 3 runs (80 atoms): 27 to 45 s each on one shared H100.", "search for poses with the learned potential PET-MAD-S 1.6.0 and D3 (80 atoms): 1,541 s on 16 vCPUs (AMD EPYC).", "r²SCAN+rVV10 relaxation, with the learned potential PET-MAD choosing the steps, 10 runs (64 to 80 atoms): 88 to 672 s each on 16 vCPUs (AMD EPYC, Intel Xeon).", "r²SCAN+rVV10 single point, with a search for lower electronic states, 11 runs (64 to 80 atoms): 512 to 1,930 s each on 16 vCPUs (AMD EPYC, Intel Xeon).", "r²SCAN+rVV10 relaxation of a molecule in the DFT code, with the learned potential PET-MAD choosing the steps (16 atoms): 23 s on 8 vCPUs (AMD EPYC).", "r²SCAN+rVV10 single point of a molecule in the DFT code, with a search for lower electronic states (16 atoms): 20 s on 8 vCPUs (AMD EPYC).", "search for the step's paths with the learned potential PET-MAD and D3(BJ), 2 runs (80 atoms): 1,685 to 2,373 s each on 16 vCPUs (AMD EPYC, Intel Xeon).", "r²SCAN+rVV10 search for saddles and their ends in the DFT code, with the learned potential PET-MAD choosing the steps, 2 runs (80 atoms): 4,447 to 4,705 s each on 16 vCPUs (AMD EPYC).", "rev-vdW-DF2 single point of a molecule in the DFT code, with a search for lower electronic states (16 atoms): 29 s on 8 vCPUs (AMD EPYC).", "optB88-vdW single point of a molecule in the DFT code, with a search for lower electronic states (16 atoms): 22 s on 8 vCPUs (AMD EPYC).", "RPBE single point of a molecule in the DFT code, with a search for lower electronic states (16 atoms): 23 s on 8 vCPUs (AMD EPYC).", "rev-vdW-DF2 single point, with a search for lower electronic states, 4 runs (64 to 80 atoms): 217 to 1,075 s each on 16 vCPUs (AMD EPYC, Intel Xeon).", "optB88-vdW single point, with a search for lower electronic states, 4 runs (64 to 80 atoms): 224 to 565 s each on 16 vCPUs (AMD EPYC).", "RPBE single point, with a search for lower electronic states, 4 runs (64 to 80 atoms): 202 to 1,123 s each on 16 vCPUs (AMD EPYC).", "rev-vdW-DF2 single points on 3 structures in the DFT code, with a search for lower electronic states, 2 runs (80 atoms): 1,390 to 1,469 s each on 16 vCPUs (AMD EPYC).", "optB88-vdW single points on 3 structures in the DFT code, with a search for lower electronic states, 2 runs (80 atoms): 1,228 to 1,502 s each on 16 vCPUs (AMD EPYC).", "RPBE single points on 3 structures in the DFT code, with a search for lower electronic states, 2 runs (80 atoms): 1,503 to 1,579 s each on 16 vCPUs (AMD EPYC, Intel Xeon).", "r²SCAN+rVV10 force constants by finite differences in the DFT code, 12 runs (80 atoms): 1,972 to 3,299 s each on 16 vCPUs (AMD EPYC).", "r²SCAN+rVV10 force constants by finite differences in the DFT code (16 atoms): 709 s on 8 vCPUs (Intel Xeon)."]}